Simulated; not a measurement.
{"property": "capture of carriers at a defect's level", "host": "β-Si₃N₄", "formula": "Si3N4", "space_group": "P6_3/m", "defect": "Rh on a site of Si", "symbol": "Rh_Si", "level": "(-1/-2)", "series": ["Capture at the levels of Rh_Si in β-Si₃N₄", "Capture at the (-1/-2) level of Rh_Si in β-Si₃N₄, alone and with a neighbouring defect", "Capture at the (-1/-2) level of defects on a site of Si in β-Si₃N₄", "Capture at the (-1/-2) level of Rh on a cation's site, in several hosts"], "method": "Every value is calculated by DFT, and not measured, in our plane-wave PAW DFT code. Each is under its method's name: the screened hybrid HSE06; DD-r²SCAN, which is r²SCAN with a share of 1/ε∞ = 0.248 of unscreened exact exchange; the middle-range hybrid HISS; or plain r²SCAN, whose gap is too narrow. The cell has 168 sites, on r²SCAN's lattice, with one mean-value k-point and smooth cutoffs centred on 480 eV (HSE06 and HISS) and 510 eV (DD-r²SCAN and r²SCAN). Each charge's start came from a search of many sites, shapes and spins in r²SCAN and HSE06. HSE06 relaxed those starts. To find two states that a downhill path joins, one charge's structure is then given the other charge and relaxed. Each method relaxed both states at those spins, and followed each along the line through the minima, with closed shells kept unpolarised. Lower electronic states were searched for at both minima's structures, and not at the other points. The points take a looser SCF tolerance than the default, which moved a test's energy by under 0.2 meV. Where the carrier leaves its orbital on the defect, the difference of the two curves is extended as a straight line. Levels have Kumagai and Oba's correction (Phys. Rev. B 89, 195205), and count from that method's own band edges. The ions beyond the cell are added, as a second vibration that a point charge displaces, to the relaxation energies, Huang–Rhys factors, light, barriers and cross-sections. Cross-sections follow Alkauskas, Yan and Van de Walle (Phys. Rev. B 90, 075202), on each method's anharmonic curves. All take HSE06's electron–phonon coupling with the bands within 26 meV of the edge, uncorrected for the cell's charge, and a point charge's Sommerfeld factor at HSE06's harmonic mean mass. That analysis is by our own code. There is no spin–orbit coupling, dispersion term, vibrational entropy or narrowing of the gap by vibrations.", "lab_check": {"result": "This kind missed most of the marks that were set before it was compared with measurements. Only its levels passed. The figures are HSE06's, mostly for Si, Ge and GaN, and no gate oxide or silicon nitride was checked.", "levels": "Passed in HSE06 and DD-r²SCAN, and missed in the other two. 55 of 57 were found, and missed by 0.13 eV on average (10% of the gap), and by up to 0.67. DD-r²SCAN's missed by 0.13, HISS's by 0.18 and r²SCAN's by 0.28. Differences within a host missed by 0.14 eV, which is 90% of their mean size, though those over 0.2 eV had the right sign in 93% of pairs. The only three in oxides (Ga₂O₃ and ZnO) were all about 0.4 eV too shallow (34 to 71% of their depth). HSE06's gaps of GaN and AlN are 8% too narrow, and the other hybrids' 5 to 16% too wide. Oxides' gaps may be further off.", "relaxation_energies": "Missed. 20 were too large by 0.17 eV on average (53% of the measured mean), as an offset and not a factor, and the other hybrids' were larger still. In GaN about 0.07 eV of that comes from how the measured ones are defined. Changes within a host were good to 28%, and those over 0.1 eV had the right sign in 96% of pairs. Ten phonon energies were 37% too low, largely as they leave out the ions beyond the cell.", "light": "Missed. All 16 energies were too low, by 0.45 eV on average (17%; DD-r²SCAN's missed by 12% and HISS's by 11%) and by up to 1.3 in ZnO, though changes over 0.2 eV within a host all had the right sign. Ten widths in GaN were within 11% on average, but their order was unreliable.", "cross_sections": "Missed badly. 30 of 44 got a value. The 16 that release under three times their relaxation energy were off by a median factor of 10, and by up to 10⁵. The other 14 were off by a median factor of about 6,000, and by up to 10¹⁰ or more, nearly all too low, as were all 7 at attractive centres.", "barriers": "Missed. The cross-sections' own had a value for only 11, which missed by 0.02 eV on average, or as much as their size. Of the 16 classical barriers on the curves, 8 were under 0.1 eV, and the rest were 0.12 to 2.3 eV. So a high barrier or a small cross-section here doesn't show that the real capture is slow."}, "known_error": "A random sample, of 69 levels of 25 defects, was repeated in HSE06 in a cell about twice as large, at one k-point. In gaps over 2 eV the levels moved by 0.3% of the gap on average, the relaxation energies by 1.5% of their mean and the barriers by 5% of theirs. In narrower gaps those were 1.3%, 7% and 27%, the last mostly in a few cases. Cross-sections typically moved under twofold, but at worst by over 10⁵ (in Ge). By the later, fuller set of those repeats, about one in nine distances between the minima, and one in seven Huang–Rhys factors, moved by 10% or more. Searching 26 crossings in all coordinates changed their barriers by about 20% of their mean, and lowered 5 by over 0.1 eV. In a small cell, VASP's HSE06 repeated 172 sums of the two relaxation energies to 0.3% of their mean in the wider gaps, and to 0.5% in the narrower. In one more it ended in another electronic state, and was 55% higher. A barrier that rests on an extended curve is rough. Searching 47 defects again, with three times the random moves, found a state that was over 0.1 eV lower at 5 of their 154 stable charges (3%), all in oxides.", "definitions": "Q is the mass-weighted distance along the straight line from the higher charge's minimum (x = 0) to the lower's (x = 1). A charge's relaxation energy is its energy at the other's structure above its own minimum. Its phonon energy is from the cell's curvature along Q about that minimum, and its Huang–Rhys factor counts the phonons in its relaxation. A barrier on the curves is the least classical energy at which the two states meet, with the carrier at its band's edge. Tunnelling or a crossing off the line can make a real activation energy far lower, and a repulsive centre's field adds to it. Marcus's is (released − λ)²/4λ, for the mean relaxation energy λ, where the two are within twofold. A capture is inverted if it releases more than the final charge's relaxation energy. Light's energies are vertical ones, between the level and that band's edge. They're given where they lie in the gap and both charges keep the carrier on the defect, and don't show that it glows. A width is at half height, for a Gaussian. It takes one vibration along the line for all those in the cell, and so is narrower than they would give wherever soft and stiff ones both take part. A cross-section is for direct capture by many phonons alone, into one final structure, and is the coefficient over √(3kT/m), with the density-of-states mass. It leaves out capture through excited or hydrogen-like states, other vibrations, Auger capture and light, so a real one can be far larger. The carrier is taken to be in its band, though many oxides trap holes by themselves. A host's atom between the sites, with an empty site beside it, has sometimes just swung aside by about 1 Å, with its bonds whole. A small v is a vacancy.", "band_gap_eV": {"HSE06": 5.77, "DD-r²SCAN": 6.95, "HISS": 6.62, "r²SCAN": 4.99}, "level_above_valence_band_eV": {"HSE06": 3.32, "DD-r²SCAN": 3.61, "HISS": 3.54, "r²SCAN": 2.83}, "distance_between_the_minima_u½Å": {"HSE06": 1.88, "DD-r²SCAN": 1.74, "HISS": 1.73, "r²SCAN": 1.84}, "longest_move_of_an_atom_Å": {"HSE06": 0.18, "DD-r²SCAN": 0.16, "HISS": 0.18, "r²SCAN": 0.17}, "part_of_each_relaxation_energy_from_ions_beyond_the_cell_eV": 0.21, "states": [{"charge": -1, "net_spin_μB": 2, "structure_in_HSE06": "One Rh lies on a 4-fold site of Si, with 4 N at 1.91 to 2.05 Å.", "relaxation_energy_eV": {"HSE06": 0.79, "DD-r²SCAN": 0.81, "HISS": 0.86, "r²SCAN": 0.73}, "phonon_energy_meV": {"HSE06": 38, "DD-r²SCAN": 42, "HISS": 44, "r²SCAN": 37}, "Huang_Rhys_factor": {"HSE06": 17.0, "DD-r²SCAN": 16.0, "HISS": 16.0, "r²SCAN": 15.0}}, {"charge": -2, "net_spin_μB": 3, "structure_in_HSE06": "One Rh lies on a 4-fold site of Si, with 4 N at 2.00 to 2.07 Å.", "relaxation_energy_eV": {"HSE06": 0.87, "DD-r²SCAN": 0.9, "HISS": 0.93, "r²SCAN": 0.81}, "phonon_energy_meV": {"HSE06": 39, "DD-r²SCAN": 43, "HISS": 45, "r²SCAN": 38}, "Huang_Rhys_factor": {"HSE06": 19.0, "DD-r²SCAN": 18.0, "HISS": 18.0, "r²SCAN": 17.0}}], "electron_capture": {"reaction": "Rh_Si(-1) + e⁻ → Rh_Si(-2)", "centre": "repulsive", "energy_released_eV": {"HSE06": 2.45, "DD-r²SCAN": 3.34, "HISS": 3.08, "r²SCAN": 2.16}, "Marcus's_barrier_eV": {"HSE06": 0.79, "DD-r²SCAN": 1.8, "HISS": 1.34, "r²SCAN": 0.63}, "emitted_light_eV": {"HSE06": 1.58, "DD-r²SCAN": 2.44, "HISS": 2.15, "r²SCAN": 1.35}, "its_width_at_0_K_eV": {"HSE06": 0.55, "DD-r²SCAN": 0.57, "HISS": 0.58, "r²SCAN": 0.53}, "absorbed_light_that_frees_the_carrier_eV": {"HSE06": 3.24, "DD-r²SCAN": 4.15, "HISS": 3.94, "r²SCAN": 2.88}, "direct_multiphonon_cross_section_at_300_K_cm²": {"HSE06": 4.9e-23, "DD-r²SCAN": "under 1e-24", "HISS": "under 1e-24", "r²SCAN": 4.7e-22}, "in_HSE06": {"coupling_eV_per_u½Å": 0.023, "coupling_taken_at": "Rh_Si(-2)", "Sommerfeld_factor_at_300_K": 0.0019, "coefficient_at_300_K_cm³_per_s": 6.8e-16, "cross_section_cm²": {"150 K": 2e-24, "450 K": 5e-22}, "its_activation_energy_near_300_K_eV": 0.14}}, "hole_capture": {"reaction": "Rh_Si(-2) + h⁺ → Rh_Si(-1)", "centre": "attractive", "energy_released_eV": {"HSE06": 3.32, "DD-r²SCAN": 3.61, "HISS": 3.54, "r²SCAN": 2.83}, "barrier_rests_on_an_extended_curve_in": "HSE06, DD-r²SCAN, HISS and r²SCAN", "barrier_on_the_curves_eV": {"HSE06": "over 2.5", "DD-r²SCAN": "over 2.5", "HISS": "over 2.5"}, "Marcus's_barrier_eV": {"HSE06": 1.86, "DD-r²SCAN": 2.22, "HISS": 1.97, "r²SCAN": 1.39}, "emitted_light_eV": {"HSE06": 2.53, "DD-r²SCAN": 2.8, "HISS": 2.69, "r²SCAN": 2.1}, "its_width_at_0_K_eV": {"HSE06": 0.5, "DD-r²SCAN": 0.52, "HISS": 0.53, "r²SCAN": 0.48}, "absorbed_light_that_frees_the_carrier_eV": {"HSE06": 4.19, "DD-r²SCAN": 4.51, "HISS": 4.48, "r²SCAN": 3.64}, "doubts_on_the_cross_section": "In HSE06 the capture releases over three times its relaxation energy, where one vibration gives far too little, and other routes usually take over. An attractive centre often captures much faster through its hydrogen-like states.", "direct_multiphonon_cross_section_at_300_K_cm²": {"HSE06": "under 1e-24", "DD-r²SCAN": "under 1e-24", "HISS": "under 1e-24", "r²SCAN": 5.7e-23}, "in_HSE06": {"coupling_eV_per_u½Å": 0.04, "coupling_taken_at": "Rh_Si(-1)", "Sommerfeld_factor_at_300_K": 41.0}}, "agreement_between_methods": {"the_level_lies": {"in the gap's upper half": "HSE06, DD-r²SCAN, HISS and r²SCAN"}, "the_lower_barrier_on_the_curves_is": {"the electron's": "HSE06, DD-r²SCAN, HISS and r²SCAN"}, "the_electron's_capture_is": {"inverted": "HSE06, DD-r²SCAN, HISS and r²SCAN"}, "the_hole's_capture_is": {"inverted": "HSE06, DD-r²SCAN, HISS and r²SCAN"}, "range_of_λ_among_the_hybrids_as_percent_of_its_mean": 7}, "atoms_in_HSE06": {"orbital_that_takes_the_carrier": "By Löwdin's projections at x = 0.5 and one k-point, which can make like atoms differ, it has 52% on Rh1 (mostly d), 16% on N3 (mostly p) and 11% on N1 (mostly p), and 1% on the half of the atoms that is furthest from the defect.", "bonds_and_near_distances_that_change_most_Å_from_-1_to_-2": ["N1–Rh1 1.911 → 1.997", "N3–Rh1 1.994 → 2.073", "N3–Si2 1.710 → 1.651", "Si1–N3 1.706 → 1.651", "N2–Rh1 1.988 → 2.041", "Si3–N5 1.774 → 1.740"], "columns": "atom | place at x = 0, in Å from the defect's middle | move to x = 1, in Å | moments at x = 0 and 1, in μB | Bader charges likewise", "nearest_atoms": ["Rh1 | 0.00 0.00 0.00 | -0.06 0.07 0.06 | 1.24 2.05 | 1.09 0.90", "N1 | -0.49 -1.84 0.13 | 0.04 -0.05 -0.07 | 0.16 0.16 | -2.00 -2.16", "N2 | 0.67 0.89 -1.65 | 0.08 -0.12 -0.03 | 0.12 0.12 | -2.11 -2.20", "N3 | -1.82 0.82 0.05 | -0.12 0.12 0.01 | 0.04 0.12 | -2.03 -2.20", "N4 | 0.71 0.79 1.75 | 0.04 -0.01 0.04 | 0.15 0.12 | -2.15 -2.20", "N5 | 2.25 -1.46 0.06 | 0.13 -0.12 0.00 | 0.00 0.04 | -2.33 -2.38", "Si1 | -2.60 1.29 -1.39 | -0.04 0.03 0.01 | 0.01 0.03 | 3.18 3.19", "Si2 | -2.58 1.29 1.50 | -0.05 0.04 0.01 | 0.01 0.03 | 3.18 3.19", "Si3 | 3.15 -1.02 1.52 | 0.03 -0.02 -0.01 | 0.00 0.01 | 3.18 3.19"]}, "curves_in_HSE06": {"columns": "x | Q in u½Å | the cell's energy in eV above its own minimum, of Rh_Si(-1) | of Rh_Si(-2). Brackets mark a point that the curve leaves out, as one charge's electrons are changing their state there or before it, and a dash one that wasn't obtained.", "points": ["-1.92 | -3.62 | 2.622 | (5.489)", "-1.44 | -2.71 | 1.414 | 3.910", "-0.96 | -1.81 | 0.611 | 2.556", "-0.48 | -0.90 | 0.147 | 1.458", "0.00 | 0.00 | 0.000 | 0.666", "0.25 | 0.47 | 0.038 | 0.373", "0.50 | 0.94 | 0.151 | 0.165", "0.75 | 1.41 | 0.335 | 0.041", "1.00 | 1.88 | 0.582 | 0.000", "1.46 | 2.75 | 1.180 | 0.138", "1.96 | 3.70 | (2.043) | 0.595", "2.49 | 4.68 | – | 1.393", "3.05 | 5.73 | – | 2.591"]}, "host_crystal": {"primitive_cell_Å": ["0.0000 0.0000 -2.9061", "3.8027 -6.5865 0.0000", "-7.6055 0.0000 0.0000"], "supercell_matrix": [[0, 2, 1], [0, 1, -1], [-4, -1, 0]], "nearest_image_Å": 13.2, "means_over_directions_in_r²SCAN": {"optical_permittivity": 4.02, "static_permittivity": 7.75, "mean_longitudinal_optical_phonon_meV": 130}, "masses_of_one_band_and_valley_in_HSE06": {"electron": {"density_of_states": 0.71, "harmonic_mean": 0.47}, "hole": {"density_of_states": 1.0, "harmonic_mean": 0.96}}}, "run_times": ["HSE06 relaxation and search for lower electronic states in our DFT code, 3 runs (168 atoms): 32 s each on one H200.", "HSE06 in our DFT code: both charges' relaxations, the points of both curves, and the searches for lower electronic states (168 atoms): 199 s on one H100.", "HSE06 relaxation of the perfect supercell, and band edges in the primitive cell, in our DFT code (168 atoms): 27 s on one H200.", "HSE06 electron–phonon couplings with the band edges in our DFT code (168 atoms): 116 s on one H200.", "DD-r²SCAN in our DFT code: both charges' relaxations, the points of both curves, and the searches for lower electronic states (168 atoms): 239 s on one H200.", "DD-r²SCAN relaxation of the perfect supercell, and band edges in the primitive cell, in our DFT code (168 atoms): 17 s on one H200.", "HISS in our DFT code: both charges' relaxations, the points of both curves, and the searches for lower electronic states (168 atoms): 276 s on one H200.", "HISS relaxation of the perfect supercell, and band edges in the primitive cell, in our DFT code (168 atoms): 37 s on one H200.", "r²SCAN in our DFT code: both charges' relaxations, the points of both curves, and the searches for lower electronic states (168 atoms): 915 s on 32 vCPUs (AMD EPYC).", "r²SCAN relaxation of the perfect supercell, and band edges in the primitive cell, in our DFT code (168 atoms): 12 s on 32 vCPUs (AMD EPYC)."]}